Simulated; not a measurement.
{"material": "Pb(111) on SrF₂(111) (fluorite structure)", "family": "metal films on oxides and halides", "design": {"metal": "Pb(111)", "substrate": "SrF2(111)"}, "interface": "Pb(111) on SrF₂(111) (fluorite structure)", "metal_structure": "fcc", "model": "A clean film on a clean face, at 0 K. It is strained to a common cell with at least six of its atoms to a layer, and never to a smaller one or a multiple of that, even where the two lattices match, so it usually meets the face at many different sites. The work of adhesion is the work to part them, or twice the metal's surface energy if that is less. The contact angle follows from it by the Young–Dupré equation.", "method": "r²SCAN+rVV10 with PAW, in the DFT code. The learned potential PET-MAD searched for the face's reconstruction and the film's placing, and DFT relaxed the lowest that it found, with the ceramic's lower half held and the film's outer layers rigid. There is no dipole correction. The metal's surface energy is for the film's own strain, by r²SCAN+rVV10, with its own PAW datasets and a smooth cutoff centred on 330 eV. The crystal was strained in the plane as the film is, and its planes' spacing was relaxed. A slab of eight such planes, with one cell in the plane and so no room to reconstruct, was relaxed, and counted from that crystal. With no strain that method gives 0.45 J/m², against 0.47 at 450 eV in the DFT code. Each material's crystal and the ceramic's surface energy were calculated once beforehand, and aren't among this design's timed runs. The crystals are from the DFT code, and a surface energy whose method isn't given above is from the DFT code.", "check_against_measurements": {"summary": "The work of adhesion was compared with published wetting, mostly read at second hand (Harding 1970, Ogino 1973, Li 1992, Gladkikh 2015, and others). Nearly all is of liquid drops, whose works were divided by 0.78, the median ratio of the liquids' measured tensions to the calculated surface energies. On 46 pairs, changes were 0.73 J/m² off, against 0.84 for predicting none, but changes of substrate alone were no better than predicting none, and Fe, Co and Ni on silica came out about 1 J/m² too low. So the least change is supported only for a change of metal. A single contact angle, fitted to all pairs, does better, at 0.60. Pairs that reacted in the laboratory were left out, though some are allowed here, such as Ti on MgO. The angle was not scored, and the height and the barrier are unchecked. Three pairs that were found later, on Y₂O₃ and BaTiO₃, were missed by 0.4 to 0.6 J/m², and leave those figures nearly as they are. Only 16 of the listed crystals were compared, so the rest are unchecked, as are films of Sb, Bi and compounds.", "properties": {"work of adhesion": {"bar": "missed, with an error in a change of 0.73 J/m² where at most 0.45 was allowed, and 73% of signs right where 80% were needed", "least_change_taken_as_resolved": "0.8 J/m²"}}, "failed": {"a work of adhesion's change between two substrates": "an error in a change of 0.68 J/m², against a bar of 0.45 and 0.60 for predicting no change"}}, "caution": "Some of these results are doubtful; see the notes after them.", "work_of_adhesion_J_per_m2": 0.28, "work_to_part_J_per_m2": 0.28, "work_to_part_before_sides_relax_J_per_m2": 0.29, "work_to_part_by_PET_MAD_J_per_m2": 0.11, "given_back_as_sides_relax_J_per_m2": {"film": 0.0, "ceramic": 0.0}, "contact_angle_degrees": 113, "metal_surface_energy_J_per_m2": 0.46, "ceramic_surface_energy_mean_of_both_faces_J_per_m2": 0.53, "first_layer_above_highest_ceramic_atom_angstrom": 2.95, "first_layer_to_nearest_ceramic_atom": {"Pb–F": {"least_angstrom": 2.96, "mean_angstrom": 3.33, "film_atoms": 9, "film_atoms_near_the_least": 3, "near_means_within_angstrom": 0.35}, "Pb–Sr": {"least_angstrom": 3.89, "mean_angstrom": 4.08, "film_atoms": 9, "film_atoms_near_the_least": 6, "near_means_within_angstrom": 0.35}}, "in_the_top_angstrom_of_a_cell_of_the_bare_face": "1 F and 1 Sr", "area_angstrom2": 100.7, "film_principal_strains": [0.026, 0.026], "angle_as_laid_between_film_shortest_in_plane_bond_and_face_shortest_repeat_degrees": 19.1, "k_mesh": [3, 3, 1], "electron_barrier_with_HSE06_edges_eV": 3.42, "ceramic_HSE06_gap_on_its_mesh_eV": 9.1, "barrier_range_over_the_middle_atoms_eV": 0.06, "barrier_definition": "The bulk's HSE06 conduction edge, lined up on the electrostatic potential at the slab's middle atoms, less the slab's r²SCAN+rVV10 Fermi level. The range is the span of those atoms' line-ups. That span is between single sites of a thin, relaxed slab, and isn't the mean's error. In 173 test designs the innermost atoms alone moved the mean by at most about 0.25 eV.", "structure_relaxed_by_PET_MAD": {"cell_angstrom": [[-10.188, 3.529, 0.0], [-8.151, -7.059, 0.0], [0.0, 0.0, 30.942]], "elements": ["F", "F", "F", "F", "F", "F", "F", "Sr", "Sr", "Sr", "Sr", "Sr", "Sr", "Sr", "F", "F", "F", "F", "F", "F", "F", "F", "F", "F", "F", "F", "F", "F", "Sr", "Sr", "Sr", "Sr", "Sr", "Sr", "Sr", "F", "F", "F", "F", "F", "F", "F", "F", "F", "F", "F", "F", "F", "F", "Sr", "Sr", "Sr", "Sr", "Sr", "Sr", "Sr", "F", "F", "F", "F", "F", "F", "F", "Pb", "Pb", "Pb", "Pb", "Pb", "Pb", "Pb", "Pb", "Pb", "Pb", "Pb", "Pb", "Pb", "Pb", "Pb", "Pb", "Pb", "Pb", "Pb", "Pb", "Pb", "Pb", "Pb", "Pb", "Pb", "Pb", "Pb", "Pb", "Pb", "Pb", "Pb", "Pb", "Pb", "Pb", "Pb", "Pb"], "positions_angstrom": [[-10.182, -1.177, 5.5], [-8.144, 2.352, 5.5], [-6.106, -1.177, 5.5], [-12.219, -4.706, 5.5], [-2.031, -1.177, 5.5], [-8.144, -4.706, 5.5], [-14.257, -1.177, 5.5], [-12.222, -2.353, 6.324], [-10.184, 1.176, 6.324], [-8.146, -2.353, 6.324], [-6.109, 1.176, 6.324], [-4.071, -2.353, 6.324], [-10.184, -5.882, 6.324], [-16.297, -2.353, 6.324], [-14.258, -3.529, 7.172], [-12.22, 0.001, 7.172], [-10.183, -3.529, 7.172], [-8.145, 0.001, 7.172], [-6.108, -3.529, 7.172], [-4.07, 0.001, 7.172], [-18.333, -3.529, 7.172], [-12.224, -2.354, 8.812], [-10.187, 1.176, 8.812], [-8.149, -2.354, 8.812], [-6.111, 1.176, 8.812], [-4.074, -2.354, 8.812], [-10.187, -5.883, 8.812], [-16.3, -2.354, 8.812], [-14.264, -3.529, 9.662], [-12.226, -0.0, 9.662], [-10.188, -3.529, 9.662], [-8.151, -0.0, 9.662], [-6.113, -3.529, 9.662], [-4.075, -0.0, 9.662], [0.0, 0.0, 9.662], [-10.187, -1.172, 10.548], [-8.148, 2.352, 10.547], [-6.115, -1.177, 10.548], [-12.22, -4.704, 10.549], [-2.039, -1.172, 10.548], [-8.15, -4.709, 10.548], [-14.262, -1.176, 10.553], [-14.257, -3.54, 12.19], [-12.221, 0.013, 12.19], [-10.177, -3.516, 12.191], [-8.149, 0.003, 12.199], [-6.124, -3.53, 12.19], [-4.092, 0.001, 12.191], [-10.18, 3.518, 12.19], [-10.199, -1.169, 13.006], [-8.143, 2.361, 13.006], [-6.114, -1.187, 13.006], [-12.215, -4.699, 13.015], [-2.048, -1.168, 13.013], [-8.151, -4.714, 13.015], [-14.262, -1.176, 13.015], [-12.223, -2.341, 13.882], [-10.176, 1.192, 13.938], [-8.165, -2.344, 13.939], [-6.108, 1.163, 13.944], [-4.089, -2.357, 13.893], [-10.188, -5.881, 13.847], [-16.287, -2.358, 13.891], [-18.33, -1.914, 16.991], [-15.537, 0.52, 16.894], [-21.079, -4.197, 16.976], [-15.025, -3.044, 16.893], [-12.22, -0.777, 16.918], [-17.752, -5.528, 16.804], [-21.714, -0.666, 16.977], [-18.868, 1.599, 16.803], [-24.475, -2.931, 16.787], [-20.381, -2.27, 19.592], [-17.612, 0.082, 19.583], [-23.129, -4.602, 19.578], [-16.988, -3.52, 19.578], [-14.265, -1.113, 19.607], [-19.712, -5.842, 19.582], [-23.798, -1.082, 19.583], [-21.003, 1.272, 19.585], [-26.483, -3.465, 19.556], [-22.407, -2.67, 22.582], [-19.69, -0.317, 22.582], [-16.974, 2.036, 22.582], [-19.011, -3.846, 22.582], [-16.294, -1.493, 22.582], [-13.577, 0.86, 22.582], [-15.615, -5.022, 22.582], [-12.898, -2.67, 22.582], [-10.181, -0.317, 22.582], [-18.332, -1.885, 25.442], [-15.615, 0.468, 25.442], [-21.049, -4.238, 25.442], [-14.936, -3.062, 25.442], [-12.219, -0.709, 25.442], [-17.653, -5.415, 25.442], [-21.728, -0.709, 25.442], [-19.011, 1.644, 25.442], [-24.445, -3.062, 25.442]]}, "structure_relaxed_by_DFT": {"cell_angstrom": [[-10.188, 3.529, 0.0], [-8.151, -7.059, 0.0], [0.0, 0.0, 30.942]], "elements": ["F", "F", "F", "F", "F", "F", "F", "Sr", "Sr", "Sr", "Sr", "Sr", "Sr", "Sr", "F", "F", "F", "F", "F", "F", "F", "F", "F", "F", "F", "F", "F", "F", "Sr", "Sr", "Sr", "Sr", "Sr", "Sr", "Sr", "F", "F", "F", "F", "F", "F", "F", "F", "F", "F", "F", "F", "F", "F", "Sr", "Sr", "Sr", "Sr", "Sr", "Sr", "Sr", "F", "F", "F", "F", "F", "F", "F", "Pb", "Pb", "Pb", "Pb", "Pb", "Pb", "Pb", "Pb", "Pb", "Pb", "Pb", "Pb", "Pb", "Pb", "Pb", "Pb", "Pb", "Pb", "Pb", "Pb", "Pb", "Pb", "Pb", "Pb", "Pb", "Pb", "Pb", "Pb", "Pb", "Pb", "Pb", "Pb", "Pb", "Pb", "Pb", "Pb"], "positions_angstrom": [[-10.182, -1.177, 5.5], [-8.144, 2.352, 5.5], [-6.106, -1.177, 5.5], [-12.219, -4.706, 5.5], [-2.031, -1.177, 5.5], [-8.144, -4.706, 5.5], [-14.257, -1.177, 5.5], [-12.222, -2.353, 6.324], [-10.184, 1.176, 6.324], [-8.146, -2.353, 6.324], [-6.109, 1.176, 6.324], [-4.071, -2.353, 6.324], [-10.184, -5.882, 6.324], [-16.297, -2.353, 6.324], [-14.258, -3.529, 7.172], [-12.22, 0.001, 7.172], [-10.183, -3.529, 7.172], [-8.145, 0.001, 7.172], [-6.108, -3.529, 7.172], [-4.07, 0.001, 7.172], [-18.333, -3.529, 7.172], [-12.224, -2.354, 8.812], [-10.187, 1.176, 8.812], [-8.149, -2.354, 8.812], [-6.111, 1.176, 8.812], [-4.074, -2.354, 8.812], [-10.187, -5.883, 8.812], [-16.3, -2.354, 8.812], [-14.264, -3.529, 9.662], [-12.226, 0.0, 9.662], [-10.188, -3.529, 9.662], [-8.151, 0.0, 9.662], [-6.113, -3.529, 9.662], [-4.075, 0.0, 9.662], [0.0, 0.0, 9.662], [-10.188, -1.174, 10.507], [-8.148, 2.352, 10.506], [-6.114, -1.178, 10.506], [-12.224, -4.706, 10.507], [-2.038, -1.175, 10.507], [-8.15, -4.707, 10.507], [-14.263, -1.177, 10.511], [-14.26, -3.537, 12.143], [-12.222, 0.006, 12.143], [-10.184, -3.522, 12.14], [-8.149, 0.001, 12.147], [-6.119, -3.53, 12.143], [-4.084, -0.0, 12.141], [-10.184, 3.523, 12.14], [-10.196, -1.174, 12.98], [-8.145, 2.358, 12.979], [-6.112, -1.186, 12.979], [-12.219, -4.705, 12.982], [-2.041, -1.173, 12.983], [-8.152, -4.71, 12.983], [-14.262, -1.177, 12.987], [-12.224, -2.348, 13.772], [-10.182, 1.183, 13.796], [-8.158, -2.35, 13.795], [-6.11, 1.168, 13.801], [-4.08, -2.356, 13.774], [-10.188, -5.883, 13.758], [-16.296, -2.356, 13.773], [-18.322, -1.929, 16.8], [-15.627, 0.476, 16.743], [-21.099, -4.22, 16.793], [-14.941, -3.085, 16.743], [-12.206, -0.7, 16.749], [-17.673, -5.458, 16.701], [-21.697, -0.675, 16.793], [-18.962, 1.65, 16.701], [-24.474, -3.027, 16.689], [-20.374, -2.277, 19.393], [-17.654, 0.082, 19.406], [-23.127, -4.637, 19.411], [-16.95, -3.484, 19.408], [-14.258, -1.104, 19.418], [-19.69, -5.806, 19.407], [-23.769, -1.108, 19.408], [-21.036, 1.288, 19.41], [-26.483, -3.452, 19.418], [-22.408, -2.669, 22.321], [-19.692, -0.316, 22.321], [-16.975, 2.036, 22.321], [-19.012, -3.846, 22.321], [-16.295, -1.493, 22.321], [-13.578, 0.86, 22.321], [-15.616, -5.022, 22.321], [-12.899, -2.669, 22.321], [-10.182, -0.316, 22.321], [-18.333, -1.885, 25.181], [-15.616, 0.468, 25.181], [-21.05, -4.238, 25.181], [-14.937, -3.062, 25.181], [-12.22, -0.709, 25.181], [-17.654, -5.414, 25.181], [-21.729, -0.709, 25.181], [-19.012, 1.644, 25.181], [-24.446, -3.062, 25.181]]}, "notes_on_the_results": {"warnings": ["To fit the cell, the film's area is enlarged by over 5%. The metal's surface energy is that strained film's. The comparison with measurements used unstrained ones, so it doesn't test this one.", "The work to part, the contact angle and any cap on the work of adhesion are the strained film's too. A thick film or a drop would shed the strain, and its values would need a less strained cell."]}, "run_times": ["search of a film's placings with PET-MAD (99 atoms): 60 s on 16 vCPUs (Intel Xeon).", "r²SCAN+rVV10 relaxation of a slab, 5 runs (36 to 99 atoms): 36 to 803 s each on 16 vCPUs (AMD EPYC, Intel Xeon).", "r²SCAN+rVV10 relaxation of a joined cell (99 atoms): 324 s on 16 vCPUs (AMD EPYC).", "r²SCAN+rVV10 relaxation of a bare slab, 2 runs (63 atoms): 63 to 70 s each on 16 vCPUs (AMD EPYC).", "r²SCAN+rVV10 relaxation of a bare film in the DFT code, 2 runs (36 atoms): 78 to 128 s each on 16 vCPUs (AMD EPYC).", "r²SCAN+rVV10 single point of a crystal (3 atoms): 5 s on 16 vCPUs (AMD EPYC).", "HSE06 single point of a crystal (3 atoms): 7 s on 16 vCPUs (AMD EPYC).", "r²SCAN+rVV10 single point of a joined cell (99 atoms): 67 s on 16 vCPUs (AMD EPYC).", "r²SCAN+rVV10 relaxation of a metal's crystal and slab, 2 runs (1 to 8 atoms): 30 to 36 s each on 16 vCPUs (Intel Xeon)."]}